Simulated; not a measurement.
{"property": "how strain changes a point defect's energies", "host": "zinc-blende CdTe", "formula": "CdTe", "defect": "Cl on a site of Te paired with Na on a site of Cd", "symbol": "Cl_Te–Na_Cd", "method": "Plane-wave PAW DFT, in a supercell of 256 sites with one k-point away from Γ, Gaussian smearing of 0.01 eV and no symmetry, at 0 K and without vibrations, dispersion or spin–orbit coupling. Each charge starts from its own lowest site, structure and spin, which a search of many sites, rebonded shapes and random moves had found in r²SCAN and HSE06, without strain and with an older build. Other low shapes or spins were tried again here, and any that came lower was taken. HSE06 relaxed the atoms to 0.005 eV/Å without strain, and to 0.01 at each strain of the series. DD-r²SCAN and r²SCAN each moved the atoms again, without strain. Each method has its own lattice and elastic constants, and its cutoff's middle is 390 eV in HSE06, 450 eV in DD-r²SCAN and 450 eV in r²SCAN. DD-r²SCAN is a dielectric-dependent global hybrid on r²SCAN, whose 13.3% of exact exchange is the inverse of r²SCAN's optical permittivity. Each relaxed cell was searched for lower electronic states. A strained one starts from the unstrained structure and magnetic order, so another form may come lower under strain. Dipoles come from the stress less the perfect supercell's, averaged over the defect's own symmetry.", "known_error": "Against measurements, and as a share of their mean size, HSE06 missed the volumes of 12 dopants in Si, Ge, GaAs and diamond by 20% on average, the pressure shifts of 16 levels in Si, Ge, GaAs and InP by 19%, and the traceless dipoles of 6 defects in Si and diamond by 26%, with every clear sign right. Most of those levels' shifts are largely the band's own. No other host was checked, and so no oxide or nitride.", "definitions": "Strain and stress are positive in tension. The conventional cell's a lies along x and its b in the plane of x and y, and tensors are listed as xx, yy, zz, yz, xz and xy. The elastic dipole is minus the formation energy's slope in the strain, with the atoms' chemical potentials fixed. The relaxation volume is that energy's slope in the pressure, where 1 Å³ is 6.24 meV/GPa. It's the crystal's change of volume at a fixed number of sites. An atom's listed neighbours are only its nearest, and may leave out bonds that are over about a tenth longer. Under biaxial strain the crystal is a film on the named plane with a free face, and under uniaxial stress a bar along the named direction with free sides, both by linear elasticity. Slopes are for the printed orientation under each equivalent plane or direction. The series takes at each sign the one that lowers the energy most, as if the defect could turn.", "notes": [], "host_crystal": {"space_group": "F-43m", "a_b_c_Å": {"HSE06": [6.564, 6.564, 6.564], "DD-r²SCAN": [6.542, 6.542, 6.542], "r²SCAN": [6.557, 6.557, 6.557]}, "volume_per_atom_Å3": {"HSE06": 35.35, "DD-r²SCAN": 34.99, "r²SCAN": 35.25}, "bulk_modulus_GPa": {"HSE06": 40, "DD-r²SCAN": 42, "r²SCAN": 40}, "elastic_constants_in_HSE06_GPa": {"C11": 52, "C12": 33, "C44": 20}, "band_gap_eV": {"HSE06": 1.5, "DD-r²SCAN": 1.83, "r²SCAN": 1.17}, "gap_under_pressure_meV_per_GPa": {"HSE06": 86.0, "DD-r²SCAN": 83.7, "r²SCAN": 79.7}}, "states": [{"charge": 0, "net_spin_μB": 0, "structure_in_HSE06": {"point_group_within_0.04_Å": "3m", "in_words": "One Cl has 1 Na at 2.71 Å and 3 Cd at 2.88 Å, and lies 0.45 Å from a site of Te, which in the perfect crystal has 4 neighbours at a mean 2.84 Å. One Na has 1 Cl at 2.71 Å and 3 Te at 3.04 Å, and lies 0.58 Å from a site of Cd, which in the perfect crystal has 4 neighbours at a mean 2.84 Å.", "nearest_atoms_Å": ["Cl -0.78 -0.78 -0.78", "Na 0.78 0.78 0.78", "Cd 1.17 -2.28 -2.28", "Cd -2.28 1.17 -2.28", "Cd -2.28 -2.28 1.17", "Te 2.73 -0.49 2.73", "Te -0.49 2.73 2.73", "Te 2.73 2.73 -0.49"]}, "Bader_charges_and_volumes_in_HSE06": "Cl -0.75 e and 37.7 Å³; Na +0.84 e and 11.1 Å³; the perfect host's Cd +0.63 e and 24.9 Å³; the perfect host's Te -0.63 e and 45.7 Å³", "elastic_dipole_eV": {"HSE06": [-0.5, -0.5, -0.5, 0.5, 0.5, 0.5], "DD-r²SCAN": [-1.0, -1.0, -1.0, 0.6, 0.6, 0.6], "r²SCAN": [-1.1, -1.1, -1.1, 0.6, 0.6, 0.6]}, "relaxation_volume_Å3": {"HSE06": -2.1, "DD-r²SCAN": -3.7, "r²SCAN": -4.4}, "slopes_of_the_formation_energy": {"meV_per_%_of_biaxial_strain": {"(0 0 1), (0 1 0), (1 0 0)": {"HSE06": 4, "DD-r²SCAN": 6, "r²SCAN": 7}}, "meV_per_%_of_strain_under_uniaxial_stress": {"[1 1 0], [0 1 1], [1 0 1]": {"HSE06": -3, "DD-r²SCAN": -3, "r²SCAN": -2}, "[1 -1 0], [1 0 -1], [0 1 -1]": {"HSE06": 7, "DD-r²SCAN": 9, "r²SCAN": 10}}}}], "agreement_of_the_methods": "Each of the defect's volumes and slopes has 3 methods. Of the 2 that aren't close to zero, they agree on every sign, and their range is a median 41% of the largest size.", "series_in_HSE06": {"hydrostatic_pressure": {"volume_change_%": [-1.5, 0.0, 1.5], "pressure_GPa": [0.61, 0.0, -0.57], "band_gap_eV": [1.552, 1.501, 1.45], "charge_0": {"change_in_formation_energy_meV": [-12, 0, 3], "mean_distance_from_Cl_to_its_1_nearest_Na_Å": [2.688, 2.715, 2.74], "mean_distance_from_Na_to_its_1_nearest_Cl_Å": [2.688, 2.715, 2.74]}}, "biaxial_strain_on_(0 0 1)_unless_another_is_named": {"strain_%": [-2.0, -1.0, 0.0, 1.0, 2.0], "stress_GPa": [-0.88, -0.43, 0.0, 0.41, 0.79], "volume_change_per_unit_strain": 0.7, "band_gap_eV": [1.487, 1.497, 1.501, 1.427, 1.356], "charge_0": {"change_in_formation_energy_meV": [-26, -8, 0, -1, -10], "mean_distance_from_Cl_to_its_1_nearest_Na_Å": [2.691, 2.702, 2.715, 2.728, 2.744], "mean_distance_from_Na_to_its_1_nearest_Cl_Å": [2.691, 2.702, 2.715, 2.728, 2.744]}}, "uniaxial_stress_along_[1 1 0]_unless_another_is_named": {"strain_%": [-1.0, 0.0, 1.0], "stress_GPa": [-0.42, 0.0, 0.41], "volume_change_per_unit_strain": 0.35, "band_gap_eV": [1.472, 1.501, 1.464], "charge_0": {"direction": ["[1 -1 0]", null, "[1 1 0]"], "change_in_formation_energy_meV": [-10, 0, -5], "mean_distance_from_Cl_to_its_1_nearest_Na_Å": [2.711, 2.715, 2.724], "mean_distance_from_Na_to_its_1_nearest_Cl_Å": [2.711, 2.715, 2.724]}}}, "run_times": ["r²SCAN relaxation and search for lower states of the perfect supercell, in the DFT code (256 atoms): 874 s on 32 vCPUs (Intel Xeon).", "r²SCAN relaxation, in the DFT code, 2 runs (256 atoms): 437 to 555 s each on 32 vCPUs (AMD EPYC 9755).", "HSE06 relaxation and search for lower states of the perfect supercell, in the DFT code (256 atoms): 171 s on one H100.", "HSE06 relaxation and search for lower states, in the DFT code (256 atoms): 184 s on one H100.", "HSE06 relaxations and searches for lower states under strain of the perfect supercell, in the DFT code, 4 runs (256 atoms): 313 to 651 s each on one H100.", "HSE06 relaxations and searches for lower states under strain, in the DFT code (256 atoms): 1,291 s on one H100.", "DD-r²SCAN relaxation and search for lower states of the perfect supercell, in the DFT code (256 atoms): 246 s on one H100.", "DD-r²SCAN relaxation and search for lower states, in the DFT code (256 atoms): 269 s on one H100.", "r²SCAN relaxation and search for lower states, in the DFT code (256 atoms): 1,020 s on 32 vCPUs (AMD EPYC 9755)."]}